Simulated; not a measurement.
{"formula": "Pb6B10O21", "space_group": "P-1", "property": "point defect", "of": {"defect": "interstitial H"}, "method": {"name": "HSE06 supercell at one k-point, with the atoms held where r²SCAN left them after a search in PBEsol, and corrected for its size", "program": "VASP 6.6.1, with our DFT code for the band gap and the permittivities, and pydefect 0.10.1 for the correction", "known_error": "Hydrogen's levels were 0.09 eV from measured ones on average in eight semiconductors, though in wide gaps it came out deep where a shallow state is also seen."}, "notes": ["Only its likeliest places were calculated, so a lower one may have been missed. Only the nearest neighbours are listed, so longer bonds may be left out.", "In such a compound of Pb, HSE06's gap may be too wide as well as too narrow, and the levels' depths err with it.", "The remaining notes are on the crystal's structure and ground state.", "The gap in r²SCAN is typically 20 to 30% too narrow, by our tests.", "With spin–orbit coupling a gap in r²SCAN is usually too narrow, so it needn't be nearer the real one than the gap without."], "caution": "Some of these results are doubtful; see the notes after them.", "values": {"host_band_gap_eV": 4.36, "stable_charges": [1, -1], "transition_levels": [{"charges": "+1/-1", "above_valence_band_eV": 2.96, "below_conduction_band_eV": 1.4}]}, "structure": {"cell": {"a": 6.848, "b": 7.007, "c": 11.185, "alpha": 82.92, "beta": 78.3, "gamma": 61.16}, "sites": [["Pb", "2i", 0.0344, 0.7608, 0.5898], ["Pb", "2i", 0.241, 0.2638, 0.064], ["Pb", "2i", 0.3438, 0.1433, 0.6986], ["B", "2i", 0.1674, 0.5344, 0.2979], ["B", "2i", 0.2179, 0.869, 0.9451], ["B", "2i", 0.2768, 0.8255, 0.2415], ["B", "2i", 0.4444, 0.5672, 0.796], ["B", "2i", 0.4727, 0.3291, 0.4272], ["O", "1a", 0, 0, 0], ["O", "2i", 0.0312, 0.4816, 0.7112], ["O", "2i", 0.1135, 0.7674, 0.2938], ["O", "2i", 0.2328, 0.0375, 0.2379], ["O", "2i", 0.2455, 0.4286, 0.4179], ["O", "2i", 0.2604, 0.6828, 0.8919], ["O", "2i", 0.3519, 0.4227, 0.2002], ["O", "2i", 0.3717, 0.6641, 0.6739], ["O", "2i", 0.3737, 0.9359, 0.9455], ["O", "2i", 0.4475, 0.7778, 0.471], ["O", "2i", 0.4989, 0.6697, 0.2001]], "relaxed_in": "r²SCAN", "starting_structure": "a measured one from the Crystallography Open Database"}, "ground_state": {"method": "r²SCAN", "program": "our DFT code", "energy_above_hull_meV_per_atom": 1, "magnetic_order": "none"}, "notes_on_the_results": {"notes": ["Charges from +1 to −1 were calculated, in a supercell of 111 atoms whose images lie 11.9 Å apart. There, at one mean-value k-point, away from Γ, VASP relaxed twelve defect structures with PBEsol, and then, with r²SCAN, the best at each charge that the defect held. A relaxation stops, often at its first step in the second functional, once it is predicted to gain under 4 meV more in the first or 8 meV in the second, and that gain is counted. One that runs out of steps may have up to 50 meV left. The size correction (after Kumagai and Oba) uses a static permittivity taken as 10.6 to 19.3 by axis. In our DFT code's perturbation theory with r²SCAN a polar vibration is too near zero in frequency to fix the permittivity, and that vibration is taken as real and very soft.", "VASP then ran HSE06 on four of the defect's structures and on the perfect cell, with the atoms held. Those are the states that were stable in r²SCAN or might become so, and the hybrid hasn't tested any other charge. The valence-band top is the perfect cell's highest level, moved by r²SCAN's step from its k-point to the true top, and the gap of 4.4 eV is HSE06's by our DFT code. These values leave out spin–orbit coupling, which narrows the ground state's gap by 0.22 eV.", "As the Fermi level rises through the gap, the defect's charge goes from +1 to −1. (+1/−1) lies 2.96 eV above the valence-band top and 1.40 eV below the conduction-band bottom. It takes more than one electron at once (negative U), and there the charge 0 lies 0.58 eV higher.", "Counting from the valence-band top, the study from r²SCAN's energies, in the same gap, has (+1/−1) at 2.86 eV.", "At a charge of +1, it has 1 O at 0.97 Å. At a charge of −1, it has 1 B at 1.29 Å, and one O atom has moved 0.9 Å away from it."]}, "run_times": {"this_property": ["Our DFT code, r²SCAN single point (37 atoms, 24 k-points): 6 s on 16 vCPUs (AMD EPYC).", "Our DFT code, HSE06 single point with band energies (37 atoms, 18 k-points, bands at 3 k-points): 3.5 min on 16 vCPUs (AMD EPYC).", "Our DFT code, r²SCAN single point with band energies (37 atoms, 48 k-points, bands at 4 k-points): 16 s on 16 vCPUs (AMD EPYC).", "Our DFT code, r²SCAN DFPT Γ-point phonons, permittivity and Born charges with their ground state (37 atoms, 24 k-points, further k-points of its own for the field's response): 2.1 min on 16 vCPUs (Intel Xeon).", "pydefect, finite-size charge corrections, 19 runs: 2 to 5 s each on 4 vCPUs (AMD EPYC), summing to 48 s.", "Its runs, timed or not, include those on the perfect crystal, and the semilocal search for the defect's structures."]}}